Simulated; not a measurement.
{"formula": "Sm3Au3Bi4", "space_group": "I-43d", "property": "point defect", "of": {"defect": "Bi vacancy"}, "method": {"name": "HSE06 supercell at one k-point, with the atoms held where r²SCAN+rVV10 left them after a search in PBEsol, and corrected for its size", "program": "VASP 6.6.1, with our DFT code for the band gap and the permittivities, and pydefect 0.10.1 for the correction", "known_error": "Seven anion vacancies' levels were 0.5 eV from measured ones on average."}, "notes": ["Charges from +3 to −3 were calculated, in a supercell of 60 atoms whose images lie 10.1 Å apart. There, at one mean-value k-point, away from Γ, VASP relaxed 16 defect structures with PBEsol, and then, with r²SCAN+rVV10, the best at each charge that the defect held. A relaxation stops, often at its first step in the second functional, once it is predicted to gain under 4 meV more in the first or 8 meV in the second, and that gain is counted. One that runs out of steps may have up to 50 meV left. The size correction (after Kumagai and Oba) uses a static permittivity of 36.", "The remaining notes are on the crystal's structure and ground state.", "Sm is calculated as trivalent, with its 4f electrons held in the core, so their moment and levels are left out. Its PAW file is pslibrary's, regenerated with an added f projector that was set by agreement with VASP.", "Sm's empty 4f level may really lie below the conduction band, and narrow the gap.", "Without spin–orbit coupling, the gap in r²SCAN+rVV10 of a compound of Pb, Bi or Po can be far wider than the real one, as it is in PbTe and Bi₂Te₃."], "caution": "Some of these results are doubtful; see the notes after them.", "values": {"host_band_gap_eV": 0.77}, "structure": {"cell": {"a": 10.136}, "sites": [["Sm", "12a", 0.375, 0, 0.25], ["Au", "12b", 0.875, 0, 0.25], ["Bi", "16c", 0.0896, 0.0896, 0.0896]], "relaxed_in": "r²SCAN+rVV10", "starting_structure": "a calculated one from the Materials Project"}, "ground_state": {"method": "r²SCAN+rVV10", "program": "our DFT code", "energy_above_hull_meV_per_atom": 0, "magnetic_order_without_4f_moments": "none"}, "notes_on_the_results": {"notes": ["VASP then ran HSE06 on six of the defect's structures and on the perfect cell, with the atoms held. Those are the states that were stable in r²SCAN or might become so, and the hybrid hasn't tested any other charge. The valence-band top is the perfect cell's highest level, moved by r²SCAN's step from its k-point to the true top, and the gap of 0.8 eV is HSE06's by our DFT code. Spin–orbit coupling is left out, and may narrow that gap by up to about 1 eV. The 4f electrons of Sm are held in the core, so any band edge, level or trapping that they would bring is left out.", "As the Fermi level rises through the gap, the defect's charge seems to go from +3 to +1, then 0, then −1. (+3/+1) isn't settled: at a charge of +2, not every starting structure settled in the search for a distortion that traps its electron. Whatever that state's energy, the charges +3 and +1 cross 0.13 eV above the valence-band top and 0.64 eV below the conduction-band bottom. The charge of +1 may not be stable at all, since the state at a charge of +2 may lie lower. (+1/0) isn't settled, and came out 0.56 eV above the valence-band top and 0.21 eV below the conduction-band bottom. (0/−1) isn't settled, and came out 0.63 eV above the valence-band top and 0.14 eV below the conduction-band bottom.", "Counting from the valence-band top, the study from r²SCAN+rVV10's energies, in the same gap, has (+1/0) at 0.49 eV; (0/−1) at 0.57 eV.", "At a charge of +3, its 3 nearest Au (at first 2.86 Å away) move by under 0.05 Å on average, and its 3 nearest Sm (at first 3.44 Å away) move about 0.1 Å outwards. At a charge of +1, its 3 nearest Au (at first 2.86 Å away) move about 0.1 Å inwards, and its 3 nearest Sm (at first 3.44 Å away) move about 0.05 Å outwards. At a charge of 0, with one unpaired electron and 46% of the atoms' spin on one Au, four Sm and two Bi, its 3 nearest Au (at first 2.86 Å away) move about 0.1 Å inwards, and its 3 nearest Sm (at first 3.44 Å away) move about 0.05 Å outwards. At a charge of −1, its 3 nearest Au (at first 2.86 Å away) move about 0.15 Å inwards, and its 3 nearest Sm (at first 3.44 Å away) move by under 0.05 Å on average.", "At a charge of +3 a carrier has a wide orbital, which in so small a cell gains up to 0.08 eV too much by exchange with itself, so it may be bound that much less.", "Not every starting structure settled in the search for a distortion that traps an electron at a charge of +3, so a lower state at a charge of +2 may have been missed.", "The remaining notes are on the crystal's structure and ground state.", "A further run in VASP shows that spin–orbit coupling may open, close or invert a gap in the ground state."]}, "run_times": {"this_property": ["Our DFT code, r²SCAN single point, 2 runs (20 atoms): 16 s (3×3×3 k-mesh) and 39 s (5×5×5 k-mesh) on 4 vCPUs (Intel Xeon).", "Our DFT code, r²SCAN single point with band energies, 2 runs (20 atoms, 4×4×4 k-mesh): 16 s (bands at 20 k-points) and 30 s (bands at 19 k-points) on 16 vCPUs (Intel Xeon).", "Our DFT code, r²SCAN single point with band energies (20 atoms, 32 k-points, bands at 4 k-points): 34 s on 4 vCPUs (Intel Xeon).", "Our DFT code, HSE06 single point with band energies (20 atoms, 3×3×3 k-mesh, bands at 1 k-point): 1.7 min on 16 vCPUs (AMD EPYC).", "Our DFT code, r²SCAN DFPT Γ-point phonons, permittivity and Born charges with their ground state (20 atoms, 5×5×5 k-mesh, 10×10×10 k-mesh for the field's response in a reduced basis): 19 min on 32 vCPUs (Intel Xeon).", "pydefect, finite-size charge corrections, 26 runs: 2 to 3 s each on 4 vCPUs, summing to 58 s.", "Its runs, timed or not, include those on the perfect crystal, and the semilocal search for the defect's structures."]}}